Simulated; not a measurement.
{"material": "amorphous Nb₇₃Ge₂₇ oxide", "nominal_atomic_percent": {"Ge": 8.02, "Nb": 21.69, "O": 70.28}, "how_its_cells_were_made": "The learned potential PET-MAD-S 1.6 cooled 6 melts of about 101 atoms (starting temperature 3200 to 3800 K) at 69 to 83 K/ps, with its pressure corrected to DFT's, to 45% of their starting temperature, and then to 300 K in a few ps. VASP, in r²SCAN+rVV10 without spin, then relaxed each glass's atoms and volume at 0 K. Springs kept the hot anions from pairing. So fast a quench leaves more disorder than a real glass has, and the composition may really crystallise or unmix.", "cell": "Number 5 of 6. One cell's values scatter about the glass's.", "atoms_in_the_cell": {"Ge": 8, "Nb": 22, "O": 71}, "structure": {"method": "A learned potential's quench, last relaxed in r²SCAN+rVV10 by our DFT code.", "cubic_cell_side_angstrom": 11.475, "positions_angstrom": {"Ge": [[7.97, 3.98, 7.16], [11.04, 3.1, 6.71], [0.36, 0.16, 2.41], [1.83, 10.69, 9.08], [5.0, 0.02, 9.18], [10.2, 0.24, 5.2], [2.19, 6.57, 7.18], [8.5, 8.83, 7.6]], "Nb": [[1.03, 7.94, 2.67], [9.56, 6.44, 9.03], [4.38, 8.74, 7.73], [0.96, 9.39, 6.06], [10.81, 1.11, 9.38], [5.92, 1.24, 0.49], [0.46, 4.43, 3.92], [5.54, 2.03, 3.87], [1.11, 4.49, 9.64], [11.34, 9.47, 0.04], [6.12, 7.97, 10.15], [2.38, 7.78, 10.66], [4.23, 8.17, 4.65], [3.4, 3.01, 7.96], [2.16, 1.4, 5.0], [8.45, 3.86, 2.94], [8.05, 6.12, 0.85], [7.71, 0.6, 7.62], [5.2, 5.2, 5.66], [7.91, 9.73, 1.51], [10.5, 2.85, 0.89], [6.83, 10.16, 5.0]], "O": [[4.63, 4.24, 7.28], [2.62, 3.29, 9.65], [5.26, 7.27, 8.44], [10.85, 10.85, 10.19], [8.01, 8.94, 5.93], [6.36, 11.23, 6.61], [5.08, 1.99, 2.08], [6.61, 6.38, 11.1], [11.37, 1.14, 1.05], [7.94, 9.91, 3.37], [0.66, 9.03, 4.13], [2.7, 7.74, 8.47], [7.02, 5.05, 6.15], [3.0, 8.1, 3.35], [9.7, 1.12, 7.94], [8.51, 0.33, 5.61], [6.71, 2.6, 11.28], [11.46, 3.0, 8.42], [4.01, 1.41, 4.92], [3.06, 9.02, 6.07], [2.16, 2.4, 6.73], [4.24, 8.0, 10.71], [10.73, 10.26, 6.0], [4.82, 3.87, 4.52], [2.11, 7.82, 0.98], [7.17, 11.47, 1.15], [0.94, 7.43, 6.35], [0.13, 3.51, 2.28], [4.41, 1.51, 8.31], [9.32, 4.58, 1.12], [7.21, 2.96, 4.06], [5.39, 9.48, 3.9], [0.89, 10.15, 1.6], [7.2, 5.15, 2.29], [7.19, 2.48, 7.49], [8.46, 5.01, 8.51], [5.52, 8.83, 6.27], [0.24, 4.45, 5.83], [9.91, 7.8, 7.71], [1.91, 9.82, 10.6], [9.38, 3.44, 6.34], [1.3, 0.86, 9.16], [9.29, 6.6, 10.84], [9.86, 2.08, 10.62], [4.61, 0.36, 10.86], [0.95, 9.76, 7.94], [9.87, 4.53, 3.89], [5.38, 6.66, 4.42], [11.29, 1.67, 5.6], [10.46, 0.06, 3.47], [5.6, 9.71, 8.98], [9.55, 9.95, 0.75], [0.98, 6.16, 3.38], [6.33, 0.43, 4.1], [7.74, 7.87, 8.94], [1.86, 3.27, 4.21], [6.71, 0.54, 9.23], [2.07, 4.97, 7.83], [0.2, 8.05, 10.44], [6.74, 9.11, 0.02], [11.06, 8.01, 1.56], [3.5, 10.58, 8.45], [8.57, 10.42, 8.22], [0.17, 3.88, 11.1], [11.21, 5.67, 8.86], [1.72, 0.82, 3.23], [2.03, 5.94, 10.45], [8.15, 7.7, 1.72], [9.05, 2.3, 2.07], [1.76, 11.19, 5.7], [3.63, 6.52, 6.1]]}}, "density": {"method": "The volume that VASP's r²SCAN+rVV10 gave after the learned potential's quench.", "known_error": "It was 4% from the measured density (root mean square) in 45 oxide glasses and dense films.", "g_per_cm3": 4.13}, "thermal_conductivity": {"method": "Calculated by the harmonic theory of Allen and Feldman, in r²SCAN+rVV10 without spin, by our plane-wave PAW DFT code. That relaxed the cell's atoms again at its volume, to 0.003 eV/Å, and found its force constants by perturbation theory, at 500 eV and Γ. They were interpolated to 4×4×4 wavevectors, with the long-ranged forces of the Born charges. A mode's diffusivity sums its couplings to the others by the heat flux, and we gave that sum's delta function a Gaussian's standard deviation of 1.1 meV, which is four spacings of the lower half of the modes. The modes have Bose–Einstein statistics, and the structure is frozen at every temperature. Anharmonicity, the long free paths of sound waves, any electrons' heat and a film's interfaces are left out.", "known_error": "It usually reads low, and it failed its check on films. For about 55 bulk oxide glasses at room temperature, it gave a median 0.8 of the measured value, and 0.65 to 1.1 for eight in ten. About a quarter of those were measured as diffusivities, which we multiplied by our own heat capacities. For 19 oxide and nitride films the median was 0.8 too, but that range was 0.5 to 1.6, and it predicted the changes between one laboratory's films no better than assuming none. In–Zn and In–Ga–Zn oxides read 0.45 to 0.75, and no oxide of Hf or Zr could be checked. Other temperatures are nearly unchecked, and the cold values can be much lower still, as Si₃N₄'s was at 100 K.", "at_300_k_w_per_m_k": 0.668, "along_x_y_and_z_at_300_k_w_per_m_k": [0.609, 0.726, 0.669], "by_temperature_w_per_m_k": {"100 K": 0.363, "150 K": 0.485, "200 K": 0.568, "250 K": 0.626, "300 K": 0.668, "400 K": 0.723, "500 K": 0.756, "600 K": 0.776}}, "dielectric_response": {"method": "Perturbation theory in r²SCAN+rVV10 by our DFT code, on a shifted 2×2×2 mesh, with the ions' part from the harmonic modes at Γ. One soft mode can dominate that part in a cell.", "known_error": "These weren't themselves checked against measurements. In 356 oxide cells both constants were a median 2% above those of a method in VASP, whose static constant erred by about 25% against measured oxides. That one was 1.6 to 1.8 times too high for five of nine films with much La or Zr, and only 0.4 to 0.6 of the four highest measured constants, those of Nb₂O₅, SrTa₂O₆, LaLuO₃ and a bismuth borate.", "electronic_dielectric_constant": 4.09, "static_dielectric_constant": 18.9, "mean_born_charges_e": {"Ge": 3.9, "Nb": 6.26, "O": -2.38}}, "run_times": ["r²SCAN+rVV10 relaxation, perturbation theory with a field and Allen–Feldman sums in our DFT code (101 atoms): 639 s on 16 vCPUs (AMD EPYC)."]}